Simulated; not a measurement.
{"layers_of": "MoO3", "formula": "MoO3", "series": "Only the coverage changes.", "face": "Mo(321)", "about": "Part of a network of reactions for the thermal atomic layer deposition of Mo on itself. The slab was cut from the crystal at rev-vdW-DF2's lattice (a = 3.149 Å), and is 8.2 Å thick, with its lowest 45% of atoms held. It has narrow (110) terraces, between close-packed steps. In rev-vdW-DF2's tests of this slab with Cl, CO and an adatom, a finer k-mesh than the energies' moved an energy of adsorption by up to 0.02 eV (0.9%), a wider cell (where the site was the same) by 0.010 eV (0.5%), and more held layers by 0.007 eV (0.4%), where the percentages are of those energies' mean size.", "method": "Plane-wave PAW DFT in our DFT code. rev-vdW-DF2 made the structures and vibrations, from starts that learned potentials proposed, and r²SCAN+rVV10, optB88-vdW and RPBE are single points on those structures. optB88-vdW is close kin to rev-vdW-DF2, so their agreement shows little. RPBE has no dispersion, so it binds large fragments too weakly, to the slab and to each other. A star marks what is adsorbed. Energies are electronic, with no zero-point energy unless they say so. PET-MAD ran with D3 dispersion. The slab is Mo66, with its lowest 30 atoms held, in a cell of 1.11 nm² by 25 Å, with a dipole correction. Its k-mesh is 2×2 shifted for structures and 3×3 for energies, which are extrapolated from a Gaussian smearing of 0.2 eV. Each energy had a search for lower electronic states. rev-vdW-DF2's also tested for a magnet, and the other methods have spin only where it found one. Each layer is the lowest that was found with every copy whole and touching the slab, and with no atom of the slab over about 1.8 Å from its site. It has to repeat with the cell, so an order that doesn't fit is missed. Copies may not come within bonding distance, of about 1.25 single bonds, except by metal, Si or B atoms, or as bare P. Nothing here tests a layer against breaking up, or against a compound of the film.", "known_errors": ["Against 9 binding energies of H, O and small molecules on Ru, Rh and Ir, derived from measurements, the mean absolute error was 0.33 eV (29% of the mean size) in rev-vdW-DF2, 0.49 (43%) in r²SCAN+rVV10, 0.33 (29%) in optB88-vdW and 0.29 (25%) in RPBE. In rev-vdW-DF2, all of them were too strong. RPBE's error is mostly that of NH₃ and two alkanes, which it binds too weakly or not at all. In rev-vdW-DF2, 7 differences between them of over 0.2 eV (0.61 on average) were 25% off, and 100% had the right sign. So rev-vdW-DF2 missed our pass mark (0.2 eV and 25%, with differences under 50% off and 85% right in sign). Trends between faces are barely tested. No measured case had a halogen, a precursor or a large ligand, or was on Mo or a compound.", "Against the 7 densest layers seen in vacuum on Ru and Rh, the mean absolute error was 0.10 of a layer (17% of the mean size) in rev-vdW-DF2, 0.14 (23%) in r²SCAN+rVV10, 0.10 (17%) in optB88-vdW and 0.08 (14%) in RPBE. Ours end where one more molecule binds by under 30 kT, partly at assumed temperatures, and Cl's and Br's were 56% and 31% too dense in rev-vdW-DF2, though slow sticking may limit the measured ones. Against 2 measured falls of binding with coverage on Ru, the mean absolute error was 0.18 eV (41% of the mean size) in rev-vdW-DF2, 0.15 (34%) in r²SCAN+rVV10, 0.18 (40%) in optB88-vdW and 0.07 (16%) in RPBE. So rev-vdW-DF2 met our pass mark (20% in the layers, and 0.2 eV and 50% in the falls). No measured case was of a large ligand, or on Mo or a compound.", "For 42 random fragments and faces, a search twice as long from another seed differed by 0.010 eV a copy on average over 216 counts (4% of their mean change with coverage), and 0.24 at worst, where no atom of the slab had moved by over 0.8 Å. Where one had, it was 0.037 eV a copy on average over 69 counts (11% of their mean change with coverage), and 0.23 at worst.", "In 54 random cases with no spin in the narrower cells, VASP's r²SCAN+rVV10 gave the changes in a copy's mean energy with coverage within 0.011 eV of this program's on average (2.4% of their mean size), and 0.05 eV at worst."], "search": "At each count the learned potential PET-MAD began 48 to 112 relaxations, of ordered and random arrangements and of changes to the lowest. Another learned potential also ranked the lowest, with short anneals. DFT relaxed up to 5 of each count, and a lower one may exist.", "reaction": "MoO3(g) → MoO3*", "how_to_read": "A further copy's energy is the mean for those added since the row before. Structures have z from the clean slab's highest atom. Only the last listed copy vibrates, with everything else still, and it needn't be a typical one.", "clean_face_in_rev-vdW-DF2": {"sides_Å": [[9.96, 0.0], [-1.99, 11.18]], "repeats_of_its_smallest_cell": 6, "work_function_eV": 4.45, "highest_atoms_Å": "Mo 5.02 -0.02 -2.32; Mo 5.02 9.29 -2.31; Mo 3.02 1.84 -2.32; Mo 7.01 7.43 -2.32; Mo -0.96 5.56 -2.31; Mo 1.03 3.70 -2.32; Mo 6.00 2.38 -1.45; Mo 7.99 0.52 -1.45; Mo 4.01 4.24 -1.45; Mo 7.99 9.83 -1.45; Mo 0.03 7.97 -1.45; Mo 2.02 6.10 -1.45; Mo 0.97 10.40 -0.74; Mo 2.96 8.54 -0.74; Mo 0.97 1.08 -0.74; Mo 4.95 6.67 -0.74; Mo 6.94 4.81 -0.74; Mo 8.93 2.95 -0.74; Mo 3.97 10.88 0.00; Mo 5.96 9.02 0.00; Mo 3.96 1.57 0.00; Mo 7.95 7.16 0.00; Mo -0.02 5.30 0.00; Mo 1.97 3.43 0.00"}, "layers": [{"copies": 1, "per_nm²": 0.9, "each_further_copy_eV": {"rev-vdW-DF2": -7.38, "r²SCAN+rVV10": -7.98, "optB88-vdW": -7.35, "RPBE": -5.88, "range": "2.10 eV, 29% of their mean size (0.63 eV without RPBE)", "signs": "agree"}, "in_rev-vdW-DF2": {"copies_by_their_bonds": {"Mo to 6 Mo; O to 1 Mo (×2); O to 2 Mo": 1}, "bonds_to_the_slab_Å": {"Mo–Mo": "2.66 to 3.42", "O–Mo": "1.99 to 2.12"}, "mean_bader_charge_e": -1.62, "work_function_eV": 4.62, "largest_move_of_a_slab_atom_Å": 0.21, "the_last_copy's_wavenumbers_cm-1": "111 125 166 197 248 283 365 401 433 530 647 678", "structure_Å": "Mo -1.18 9.96 1.05; O -2.51 8.58 1.50; O 0.66 9.93 1.36; O -1.58 11.72 1.30"}}, {"copies": 2, "per_nm²": 1.8, "each_further_copy_eV": {"rev-vdW-DF2": -7.27, "r²SCAN+rVV10": -8.07, "optB88-vdW": -7.09, "RPBE": -5.13, "range": "2.94 eV, 43% of their mean size (0.98 eV without RPBE)", "signs": "agree"}, "mean_of_all_copies_eV": {"rev-vdW-DF2": -7.32, "r²SCAN+rVV10": -8.02, "optB88-vdW": -7.22, "RPBE": -5.5}, "in_rev-vdW-DF2": {"copies_by_their_bonds": {"Mo to 6 Mo; O to 2 Mo (×2); O to 3 Mo": 1, "Mo to 5 Mo; O to 2 Mo (×2); O to 3 Mo": 1}, "bonds_to_the_slab_Å": {"Mo–Mo": "2.46 to 3.38", "O–Mo": "1.99 to 2.30"}, "to_the_nearest_other_copy_Å": "3.17", "mean_bader_charge_e": -2.2, "work_function_eV": 4.73, "largest_move_of_a_slab_atom_Å": 0.22, "the_last_copy_is_bonded": "Mo to 5 Mo; O to 2 Mo (×2); O to 3 Mo", "the_last_copy's_wavenumbers_cm-1": "130 160 192 227 248 274 393 431 451 487 516 550", "structure_Å": "Mo 2.93 5.73 0.82; O 3.81 7.42 0.95; O 3.70 3.75 0.77; O 1.33 4.73 1.53; Mo 7.52 1.22 0.84; O 5.45 1.19 1.45; O 7.43 -0.71 1.44; O 7.18 3.18 0.38"}}, {"copies": 3, "per_nm²": 2.7, "each_further_copy_eV": {"rev-vdW-DF2": -7.69, "r²SCAN+rVV10": -8.3, "optB88-vdW": -7.63, "RPBE": -5.92, "range": "2.38 eV, 32% of their mean size (0.67 eV without RPBE)", "signs": "agree"}, "mean_of_all_copies_eV": {"rev-vdW-DF2": -7.44, "r²SCAN+rVV10": -8.12, "optB88-vdW": -7.35, "RPBE": -5.64}, "in_rev-vdW-DF2": {"copies_by_their_bonds": {"Mo to 6 Mo; O to 2 Mo; O to 3 Mo (×2)": 1, "Mo to 6 Mo; O to 2 Mo (×2); O to 3 Mo": 1, "Mo to 5 Mo; O to 1 Mo; O to 2 Mo": 1}, "bonds_to_the_slab_Å": {"Mo–Mo": "2.47 to 3.13", "O–Mo": "1.97 to 2.44"}, "to_the_nearest_other_copy_Å": "1.98 to 2.94", "contacts_of_bonding_length_between_copies": {"Mo–O": 1, "Mo–Mo": 1}, "mean_bader_charge_e": -1.9, "work_function_eV": 4.89, "largest_move_of_a_slab_atom_Å": 0.23, "the_last_copy_is_bonded": "Mo to 5 Mo; O to 1 Mo; O to 2 Mo", "the_last_copy's_wavenumbers_cm-1": "123 139 159 215 291 320 363 455 482 523 672 706", "structure_Å": "Mo -0.99 9.78 0.89; O 0.30 11.45 0.83; O 0.83 8.76 0.43; O -2.47 8.46 1.48; Mo 4.89 4.00 0.78; O 5.92 5.65 0.92; O 5.66 1.94 0.70; O 3.31 2.95 1.52; Mo 8.76 0.66 1.24; O 7.31 -0.63 1.58; O 10.06 -0.20 2.20; O 8.51 2.44 1.39"}}, {"copies": 4, "per_nm²": 3.6, "each_further_copy_eV": {"rev-vdW-DF2": -7.66, "r²SCAN+rVV10": -8.32, "optB88-vdW": -7.58, "RPBE": -5.95, "range": "2.37 eV, 32% of their mean size (0.74 eV without RPBE)", "signs": "agree"}, "mean_of_all_copies_eV": {"rev-vdW-DF2": -7.5, "r²SCAN+rVV10": -8.17, "optB88-vdW": -7.41, "RPBE": -5.72}, "in_rev-vdW-DF2": {"copies_by_their_bonds": {"Mo to 6 Mo; O to 2 Mo; O to 3 Mo (×2)": 1, "Mo to 6 Mo; O to 1 Mo; O to 2 Mo; O to 3 Mo": 1, "Mo to 5 Mo; O to 1 Mo; O to 2 Mo": 1, "Mo to 5 Mo; O to 1 Mo (×2); O to 2 Mo": 1}, "bonds_to_the_slab_Å": {"Mo–Mo": "2.57 to 3.15", "O–Mo": "1.92 to 2.26"}, "to_the_nearest_other_copy_Å": "1.99 to 2.06", "contacts_of_bonding_length_between_copies": {"Mo–Mo": 2, "Mo–O": 2}, "mean_bader_charge_e": -1.67, "work_function_eV": 5.2, "largest_move_of_a_slab_atom_Å": 0.26, "the_last_copy_is_bonded": "Mo to 5 Mo; O to 1 Mo (×2); O to 2 Mo", "the_last_copy's_wavenumbers_cm-1": "127 141 176 205 257 329 338 425 452 552 619 728", "structure_Å": "Mo -1.10 9.71 0.93; O 0.30 11.35 0.79; O -0.18 7.65 0.70; O -2.57 8.44 1.54; Mo 4.94 3.92 0.92; O 6.75 4.42 1.24; O 5.68 1.92 0.70; O 3.27 2.93 1.59; Mo 8.82 0.63 1.25; O 7.33 -0.60 1.58; O 10.11 -0.18 2.26; O 8.64 2.42 1.38; Mo 2.77 6.41 1.08; O 1.43 5.10 1.58; O 4.56 5.88 1.41; O 2.64 8.18 1.37"}}, {"copies": 5, "per_nm²": 4.5, "each_further_copy_eV": {"rev-vdW-DF2": -3.82, "r²SCAN+rVV10": -4.28, "optB88-vdW": -3.86, "RPBE": -2.52, "range": "1.76 eV, 49% of their mean size (0.46 eV without RPBE)", "signs": "agree"}, "mean_of_all_copies_eV": {"rev-vdW-DF2": -6.76, "r²SCAN+rVV10": -7.39, "optB88-vdW": -6.7, "RPBE": -5.08}, "in_rev-vdW-DF2": {"copies_by_their_bonds": {"Mo to 6 Mo; O to 2 Mo (×2); O to 3 Mo": 1, "Mo to 6 Mo; O to 1 Mo; O to 2 Mo; O to 3 Mo": 1, "Mo to 5 Mo; O to 2 Mo; O to 3 Mo": 1, "Mo to 5 Mo; O to 1 Mo (×2); O to 2 Mo": 1, "Mo to 1 Mo; O to 2 Mo": 1}, "bonds_to_the_slab_Å": {"Mo–Mo": "2.57 to 3.44", "O–Mo": "1.94 to 2.32"}, "to_the_nearest_other_copy_Å": "1.90 to 2.06", "contacts_of_bonding_length_between_copies": {"Mo–Mo": 3, "Mo–O": 3}, "mean_bader_charge_e": -1.44, "work_function_eV": 5.6, "largest_move_of_a_slab_atom_Å": 0.32, "the_last_copy_is_bonded": "Mo to 1 Mo; O to 2 Mo", "the_last_copy's_wavenumbers_cm-1": "30 107 119 132 163 242 264 342 383 702 951 974", "structure_Å": "Mo -1.17 10.01 1.04; O 0.27 11.45 0.85; O 0.26 8.70 0.54; O -2.59 8.51 1.71; Mo 4.93 3.90 0.92; O 6.76 4.35 1.22; O 5.67 1.92 0.69; O 3.30 2.90 1.59; Mo 8.77 0.67 1.14; O 7.29 -0.52 1.59; O 9.98 -0.09 2.39; O 10.09 2.21 0.91; Mo 2.79 6.30 1.06; O 1.44 5.02 1.61; O 4.63 5.88 1.39; O 2.78 8.08 1.35; Mo 8.14 7.31 3.07; O 8.95 6.25 1.74; O 7.04 6.50 4.08; O 9.29 8.14 4.02"}}, {"copies": 6, "per_nm²": 5.4, "each_further_copy_eV": {"rev-vdW-DF2": -4.84, "r²SCAN+rVV10": -5.54, "optB88-vdW": -5.07, "RPBE": -3.15, "range": "2.39 eV, 51% of their mean size (0.70 eV without RPBE)", "signs": "agree"}, "mean_of_all_copies_eV": {"rev-vdW-DF2": -6.44, "r²SCAN+rVV10": -7.08, "optB88-vdW": -6.43, "RPBE": -4.76}, "in_rev-vdW-DF2": {"copies_by_their_bonds": {"Mo to 6 Mo; O to 2 Mo; O to 3 Mo (×2)": 1, "Mo to 5 Mo; O to 1 Mo; O to 2 Mo": 1, "Mo to 5 Mo; O to 2 Mo; O to 3 Mo (×2)": 1, "Mo to 2 Mo; O to 2 Mo": 1, "Mo to 6 Mo; O to 2 Mo": 1, "Mo to 2 Mo; O to 3 Mo": 1}, "bonds_to_the_slab_Å": {"Mo–Mo": "2.59 to 3.43", "O–Mo": "2.01 to 2.36"}, "to_the_nearest_other_copy_Å": "1.83 to 2.04", "contacts_of_bonding_length_between_copies": {"Mo–O": 8, "Mo–Mo": 5}, "mean_bader_charge_e": -1.24, "work_function_eV": 6.03, "largest_move_of_a_slab_atom_Å": 0.4, "the_last_copy_is_bonded": "Mo to 2 Mo; O to 3 Mo", "the_last_copy's_wavenumbers_cm-1": "76 135 148 167 171 231 347 365 387 494 962 988", "structure_Å": "Mo -1.10 9.72 0.99; O 0.45 11.56 0.80; O -0.36 7.65 0.66; O -2.55 8.50 1.61; Mo 2.60 6.39 1.37; O 1.16 5.13 1.65; O 3.81 5.66 2.54; O 2.48 8.21 1.35; Mo 4.56 4.41 1.25; O 6.12 5.80 0.87; O 5.84 2.92 0.46; O 3.05 2.83 1.79; Mo 6.27 1.94 2.78; O 5.58 3.59 2.92; O 6.32 1.32 4.35; O 5.13 0.79 1.76; Mo 8.89 0.63 1.01; O 7.46 -0.63 1.60; O 10.40 0.02 2.33; O 7.99 2.00 2.18; Mo 1.77 1.45 2.76; O 0.90 2.50 3.76; O 2.87 0.65 3.76; O 0.41 2.25 0.87"}}, {"copies": 8, "per_nm²": 7.2, "each_further_copy_eV": {"rev-vdW-DF2": -3.52, "r²SCAN+rVV10": -3.99, "optB88-vdW": -3.58, "RPBE": -1.57, "range": "2.42 eV, 76% of their mean size (0.47 eV without RPBE)", "signs": "agree"}, "mean_of_all_copies_eV": {"rev-vdW-DF2": -5.71, "r²SCAN+rVV10": -6.31, "optB88-vdW": -5.72, "RPBE": -3.96}, "in_rev-vdW-DF2": {"copies_by_their_bonds": {"Mo to 6 Mo; O to 2 Mo (×2); O to 3 Mo": 1, "Mo to 5 Mo; O to 2 Mo (×2); O to 3 Mo": 1, "Mo to 5 Mo; O to 2 Mo; O to 3 Mo": 1, "Mo to 4 Mo; O to 2 Mo (×2)": 1, "Mo to 1 Mo; O to 2 Mo": 1, "Mo to 2 Mo; O to 1 Mo; O to 2 Mo": 1, "Mo to 1 Mo": 1, "O to 3 Mo": 1}, "bonds_to_the_slab_Å": {"Mo–Mo": "2.50 to 3.44", "O–Mo": "2.00 to 2.32"}, "to_the_nearest_other_copy_Å": "1.88 to 1.99", "contacts_of_bonding_length_between_copies": {"Mo–O": 13, "Mo–Mo": 4}, "mean_bader_charge_e": -1.08, "work_function_eV": 6.11, "largest_move_of_a_slab_atom_Å": 0.53, "the_last_copy_is_bonded": "O to 3 Mo", "the_last_copy's_wavenumbers_cm-1": "131 152 175 209 245 299 353 422 434 534 678 959", "structure_Å": "Mo -1.17 9.87 1.02; O 0.30 11.47 0.78; O -0.17 8.08 0.77; O -2.60 8.44 1.78; Mo 4.41 4.55 0.94; O 6.17 5.86 0.80; O 5.60 2.84 0.82; O 3.20 3.12 1.68; Mo 8.85 0.86 1.27; O 7.29 -0.33 1.74; O 10.08 -0.08 2.31; O 10.40 2.25 0.86; Mo 1.61 7.15 1.26; O 0.94 4.91 1.79; O 3.40 5.96 1.68; O 2.03 9.20 0.86; Mo 7.28 6.76 3.18; O 8.66 6.07 1.83; O 5.44 6.91 3.38; O 8.00 7.73 4.35; Mo 6.53 1.62 2.17; O 4.90 0.63 1.70; O 8.03 2.66 1.34; O 6.55 1.96 3.81; Mo -0.38 4.63 3.33; O 0.45 5.43 4.56; O -0.23 2.97 3.64; O -2.25 5.04 3.80; Mo 3.82 7.80 2.77; O 3.99 9.34 3.43; O 4.57 8.13 0.89; O 2.05 7.41 3.15"}}, {"copies": 9, "per_nm²": 8.1, "each_further_copy_eV": {"rev-vdW-DF2": -2.43, "r²SCAN+rVV10": -2.9, "optB88-vdW": -2.91, "RPBE": -0.25, "range": "2.66 eV, 125% of their mean size (0.48 eV without RPBE)", "signs": "agree"}, "mean_of_all_copies_eV": {"rev-vdW-DF2": -5.34, "r²SCAN+rVV10": -5.93, "optB88-vdW": -5.4, "RPBE": -3.55}, "in_rev-vdW-DF2": {"copies_by_their_bonds": {"Mo to 2 Mo": 2, "Mo to 3 Mo; O to 3 Mo (×3)": 1, "Mo to 4 Mo; O to 3 Mo (×3)": 1, "Mo to 1 Mo; O to 2 Mo; O to 3 Mo (×2)": 1, "Mo to 1 Mo; O to 3 Mo": 1, "O to 1 Mo": 1, "Mo to 1 Mo; O to 2 Mo": 1, "Mo to 2 Mo; O to 1 Mo": 1}, "bonds_to_the_slab_Å": {"Mo–Mo": "2.49 to 3.45", "O–Mo": "1.96 to 2.31"}, "to_the_nearest_other_copy_Å": "1.82 to 1.97", "contacts_of_bonding_length_between_copies": {"Mo–O": 15, "Mo–Mo": 7}, "mean_bader_charge_e": -0.99, "work_function_eV": 5.88, "largest_move_of_a_slab_atom_Å": 0.65, "the_last_copy_is_bonded": "Mo to 2 Mo", "the_last_copy's_wavenumbers_cm-1": "143 176 188 219 239 317 405 432 521 629 649 690", "structure_Å": "Mo 8.44 1.53 1.64; O 7.53 0.18 0.43; O 7.06 2.80 0.28; O 10.29 2.27 0.97; Mo 4.48 5.35 1.47; O 3.88 3.80 0.32; O 3.14 6.66 0.31; O 6.37 6.01 0.93; Mo 0.56 9.24 2.15; O -0.28 7.88 0.63; O -0.13 10.95 1.13; O 2.15 9.60 0.81; Mo 8.76 4.78 2.85; O 7.51 5.69 3.51; O 8.59 4.47 0.84; O 8.54 2.94 2.94; Mo 4.61 8.28 3.48; O 3.73 8.86 4.79; O 4.85 9.40 1.94; O 4.31 6.54 3.00; Mo 0.56 11.68 2.95; O -0.74 11.99 3.97; O 1.04 13.26 1.80; O 1.46 10.09 3.58; Mo 5.12 2.03 2.50; O 4.15 1.34 3.87; O 5.35 3.84 2.39; O 6.71 1.19 2.61; Mo 1.41 5.92 2.44; O 0.36 5.23 3.83; O 1.70 7.70 2.69; O 2.63 4.59 2.13; Mo 7.05 9.29 2.51; O 6.41 8.27 4.00; O 7.19 11.15 2.37; O 8.88 8.97 2.89"}}], "denser_layers": "The search stopped once further copies bound over 3.5 eV more weakly than a lone one on PET-MAD. The last rows may lie past any real saturation.", "unevenness": "In rev-vdW-DF2 these counts lie above patches of a thinner and a denser layer: 2 (0.35 eV a cell), 3 (0.16 eV a cell), 5 (0.51 eV a cell). Either the copies gather into islands, or the cell or the search missed a lower arrangement.", "lower_structures": ["In rev-vdW-DF2, with 2 in the cell, a start in which a copy broke up ended 0.68 eV a cell lower, so that layer is at best metastable.", "In rev-vdW-DF2, with 3 in the cell, a start in which a copy broke up ended 0.34 eV a cell lower, so that layer is at best metastable.", "In rev-vdW-DF2, with 6 in the cell, a start in which a copy broke up ended 0.66 eV a cell lower, so that layer is at best metastable."], "whether_the_methods_agree_on_further_copies": {"margin_eV": 0.05, "on_each_member's_sign": {"agree": 8, "disagree": 0}, "on_each_pair's_order": {"agree": 25, "disagree": 1, "too_close_to_tell": 2}}, "run_times": ["a search for a fragment's layers with the learned potential PET-MAD (106 atoms): 2,342 s on 16 vCPUs (Intel Xeon).", "anneals by molecular dynamics, and relaxations with a learned potential, and not DFT, 8 runs (70 to 102 atoms): 74 to 183 s each on one shared H100.", "relaxations with a learned potential, and not DFT, 8 runs (70 to 102 atoms): 1 to 4 s each on one shared H100.", "rev-vdW-DF2 relaxation of a slab in our DFT code, 35 runs (66 to 102 atoms): 29 to 714 s each on 16 vCPUs (AMD EPYC, Intel Xeon).", "rev-vdW-DF2 single point on a slab in our DFT code, with a search for lower electronic states, 10 runs (66 to 102 atoms): 16 to 963 s each on 16 vCPUs (AMD EPYC, Intel Xeon).", "r²SCAN+rVV10 single point on a slab in our DFT code, with a search for lower electronic states, 9 runs (66 to 102 atoms): 117 to 828 s each on 16 vCPUs (AMD EPYC, Intel Xeon).", "optB88-vdW single point on a slab in our DFT code, with a search for lower electronic states, 9 runs (66 to 102 atoms): 36 to 122 s each on 16 vCPUs (AMD EPYC, Intel Xeon).", "RPBE single point on a slab in our DFT code, with a search for lower electronic states, 9 runs (66 to 102 atoms): 34 to 196 s each on 16 vCPUs (AMD EPYC, Intel Xeon).", "rev-vdW-DF2 force constants of an adsorbate by finite differences in our DFT code, 8 runs (70 to 102 atoms): 351 to 1,063 s each on 16 vCPUs (AMD EPYC, Intel Xeon)."]}